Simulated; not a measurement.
{"fragment": "SiH3CH3", "formula": "SiCH6", "covered_by": "Mo*, 24 in the cell, or 19.4 a nm²", "face": "tetragonal MoSi₂(112)", "about": "Part of a network of reactions for the thermal atomic layer deposition of MoSi2 on itself. The slab was cut from the crystal at rev-vdW-DF2's lattice (a = 3.215, c = 7.867 Å), and is 8.3 Å thick, with its lowest 57% of atoms held and Si outermost. In rev-vdW-DF2 it had the lowest surface energy of 19 endings of 9 low-index faces that aren't polar, each in its smallest cell, at chemical potentials midway between those of the film's equilibria with its two neighbouring solids. In rev-vdW-DF2's tests of this slab with Cl, CO and an adatom, a finer k-mesh than the energies' moved an energy of adsorption by up to 0.02 eV (1.8%), a wider cell (where the site was the same) by 0.03 eV (2.3%), and more held layers by 0.09 eV (7.4%), where the percentages are of those energies' mean size. Its outer atoms shift off their symmetric places, in patterns that lie within 0.02 eV a cell of one another. The film is taken to be this form of the crystal, though it may grow in another, or be amorphous.", "method": "Plane-wave PAW DFT in our DFT code. rev-vdW-DF2 made the structures and vibrations, from starts that learned potentials proposed, and r²SCAN+rVV10, optB88-vdW and RPBE are single points on those structures. optB88-vdW is close kin to rev-vdW-DF2, so their agreement shows little. RPBE has no dispersion, so it binds large fragments too weakly, to the slab and to each other. A star marks what is adsorbed. Energies are electronic, with no zero-point energy unless they say so. PET-MAD ran with D3 dispersion. The slab is Mo24Si60, with its lowest 48 atoms held, in a cell of 1.24 nm² by 27.5 Å, with a dipole correction. Its k-mesh is 2×2 shifted for structures and 3×3 for energies, which are extrapolated from a Gaussian smearing of 0.2 eV. Each energy had a search for lower electronic states. rev-vdW-DF2's also tested for a magnet, and the other methods have spin only where it found one. In a bond or a structure the slab's atoms are marked (s) and the layer's (l), and z is from the slab's highest atom under the layer alone. Atoms count as bonded within 1.22 times the sum of their covalent radii plus 0.1 Å, and hollows of different stacking aren't told apart. Wavenumbers are with the slab held still, so by the reduced mass the stretch of a bond to one of its atoms is too low, by up to about half where that atom is much the lighter. The layer is held still too, so the stretch of a heavy atom's bond to one of its light atoms can be several times too low. The layer serves as the surface. Its atoms stay near their places in the lowest arrangement found in which all touch the slab, and none of the slab's moves by over about 1.8 Å. Each energy is taken against that layer alone. Whatever the equation names is added to the whole layer. Whether such a layer would form, or last at a process's temperature, isn't tested here.", "the_layer_alone_in_rev-vdW-DF2": {"copies_by_their_bonds": {"Mo to 1 Si": 9, "Mo to 2 Mo and 5 Si": 6, "Mo to 1 Mo and 2 Si": 3, "Mo to 1 Mo and 3 Si": 3, "Mo to 2 Si": 3}, "contacts_of_bonding_length_between_copies": {"Mo–Mo": 73}}, "known_errors": ["Against 9 binding energies of H, O and small molecules on Ru, Rh and Ir, derived from measurements, the mean absolute error was 0.33 eV (29% of the mean size) in rev-vdW-DF2, 0.49 (43%) in r²SCAN+rVV10, 0.33 (29%) in optB88-vdW and 0.29 (25%) in RPBE. In rev-vdW-DF2, all of them were too strong. RPBE's error is mostly that of NH₃ and two alkanes, which it binds too weakly or not at all. In rev-vdW-DF2, 7 differences between them of over 0.2 eV (0.61 on average) were 25% off, and 100% had the right sign. So rev-vdW-DF2 missed our pass mark (0.2 eV and 25%, with differences under 50% off and 85% right in sign). Trends between faces are barely tested. No measured case had a halogen, a precursor or a large ligand, or was on Mo or a compound.", "That check is of clean faces. Among spectators only two values were checked, water's binding among O on Ru and CO's barrier to burning among O on Rh (with 0.44 of a layer, against the measured 0.5), and the mean absolute error was 0.18 eV (20% of the mean size) in rev-vdW-DF2, 0.33 (37%) in r²SCAN+rVV10, 0.18 (21%) in optB88-vdW and 0.27 (30%) in RPBE. These are too few for a pass.", "A lower arrangement may exist. A fragment that is no step's reactant has seldom had such a start.", "Of 161 random states and tops on covered faces, a search twice as long from another seed found one lower by over 0.1 eV for 29 (18%), by 1.12 eV at most, and only a higher one for 25. It found one for 1 of the 2 that had none.", "In 14 random cases with no spin in the narrower cells, VASP's r²SCAN+rVV10 gave the saddles' heights over their two ends within 0.008 eV of this program's on average (1.0% of their mean size), and 0.04 eV at worst."], "search": "The learned potential PET-MAD relaxed 40 starts, and then 16 changes to the lowest. The starts brought the free molecule down onto the layer, and as that could bond its centre to the surface, 24 more were docked. Another learned potential relaxed the lowest again, with more starts. DFT relaxed 5 of the proposed structures.", "reaction": "SiH3CH3(g) → SiH3CH3*", "its_energy_eV": {"covered": {"rev-vdW-DF2": -2.14, "r²SCAN+rVV10": -2.4, "optB88-vdW": -2.08, "RPBE": -1.49, "range": "0.91 eV, 45% of their mean size (0.32 eV without RPBE)", "signs": "agree"}, "clean": {"rev-vdW-DF2": -0.32, "r²SCAN+rVV10": -0.32, "optB88-vdW": -0.38, "RPBE": 0.14}}, "rise_from_the_clean_face_eV": {"rev-vdW-DF2": -1.83, "r²SCAN+rVV10": -2.08, "optB88-vdW": -1.7, "RPBE": -1.63, "range": "0.45 eV, 25% of their mean size (0.38 eV without RPBE)", "signs": "agree"}, "in_rev-vdW-DF2": {"bonded": "Si to 3 Mo; H to 1 Mo (×2)", "bonded_on_the_clean_face": "no bond to the slab", "bonds_to_the_slab_Å": {"Si5–Mo(l)": [2.74, 2.75, 2.81], "H7–Mo(l)": [1.8], "H8–Mo(l)": [1.81]}, "own_bonds_Å": {"C1–H2": 1.1, "C1–H3": 1.1, "C1–H4": 1.1, "C1–Si5": 1.89, "Si5–H6": 1.5, "Si5–H7": 1.84, "Si5–H8": 1.8}, "bader_charge_e": -0.58, "bader_charges_e": {"C1": -0.69, "H2": 0.02, "H3": 0.01, "H4": 0.02, "Si5": 1.72, "H6": -0.65, "H7": -0.49, "H8": -0.51}, "work_function_eV": {"the_layer_alone": 4.26, "with_it": 4.46}, "wavenumbers_cm-1": "57 58 121 142 179 230 404 555 646 672 679 770 830 890 944 1226 1398 1407 1576 1620 2085 2947 3020 3031", "structure_Å": "C1 0.00 0.00 5.89; H2 -0.46 0.73 6.58; H3 -0.80 -0.61 5.45; H4 0.67 -0.66 6.46; Si5 0.97 0.89 4.53; H6 1.98 1.82 5.11; H7 2.31 -0.37 4.54; H8 -0.14 2.31 4.57; Mo(l) 2.46 -0.58 2.75; Mo(l) -0.53 2.55 2.82; Mo(l) 0.17 0.29 1.98"}, "notes": ["SiH3CH3* is bound differently on the clean face (no bond to the slab), so the two faces' values are of unlike states."], "doubts": ["Some of these results are doubtful; see the notes after them."], "notes_on_the_results": {"doubts": ["In rev-vdW-DF2 2 of 5 starts of SiH3CH3* didn't stay as they were. The lowest of those became SiH2CH3* + H*, 0.50 eV below the given state, which may be short-lived.", "On PET-MAD 30 of 40 starts of SiH3CH3* broke up, so it may split as it lands. Its state is only the lowest that stayed whole."]}, "run_times": ["a search for a fragment's layers with the learned potential PET-MAD (112 atoms): 2,851 s on 16 vCPUs (AMD EPYC).", "anneals by molecular dynamics, and relaxations with a learned potential, and not DFT (108 atoms): 99 s on one shared H100.", "relaxations with a learned potential, and not DFT, 2 runs (108 to 116 atoms): 1 to 14 s each on one shared H100.", "rev-vdW-DF2 relaxation of a slab in our DFT code, 9 runs (108 to 116 atoms): 120 to 960 s each on 16 vCPUs (AMD EPYC, Intel Xeon).", "rev-vdW-DF2 single point on a slab in our DFT code, with a search for lower electronic states, 4 runs (108 to 116 atoms): 69 to 891 s each on 16 vCPUs (AMD EPYC, Intel Xeon).", "a search for a fragment's poses with the learned potential PET-MAD (116 atoms): 611 s on 16 vCPUs (Intel Xeon).", "r²SCAN+rVV10 single point on a slab in our DFT code, with a search for lower electronic states, 2 runs (108 to 116 atoms): 256 to 279 s each on 16 vCPUs (AMD EPYC).", "optB88-vdW single point on a slab in our DFT code, with a search for lower electronic states, 2 runs (108 to 116 atoms): 92 to 135 s each on 16 vCPUs (Intel Xeon).", "RPBE single point on a slab in our DFT code, with a search for lower electronic states, 2 runs (108 to 116 atoms): 78 to 173 s each on 16 vCPUs (Intel Xeon).", "rev-vdW-DF2 force constants of an adsorbate by finite differences in our DFT code, 2 runs (116 atoms): 361 to 602 s each on 16 vCPUs (AMD EPYC, Intel Xeon)."]}